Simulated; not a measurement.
{"series": "Splitting the dimer of MMe2(SMe), in the gas", "what_changes": "the central atom, M", "about": "These values are gathered from the members' own records, and the series may have further members that aren't given here. A pair of members is compared in the methods that have both. The methods disagree on it if two put it in opposite orders, each by more than any stated margin, and it's otherwise too close to tell if one is within that margin. Signs are counted likewise. A percentage is null where the mean size is within the margin. Agreement between methods doesn't show that they're right.", "quantities": [{"quantity": "the reaction's enthalpy at 298 K, in kJ/mol", "methods_and_checks": ["Single points, in Gaussian bases, on PBE0-D3(BJ) structures, with shared vibrational and spin–orbit terms. CCSD(T) is in a triple-zeta basis, with MP2's correction to quadruple zeta. A member may never have been made. The check that follows covers only the members that are marked as within it. On 20 measured enthalpies of splitting dimers (halides of Li, Na, K, Al, Ga, In, Sn and Fe, and Al2Me6), ωB97M-V is off by a mean of 5 kJ/mol (3.1%), and passes the marks that were set beforehand."], "members": [{"member": "BMe2(SMe)", "note": "The dimer is bridged by 2 SMe.", "ωB97M-V": 34.9, "PBE0-D3(BJ)": 50.0, "r²SCAN-D4": 34.8, "ωB97M(2)": 36.7, "CCSD(T)": 39.7}, {"member": "AlMe2(SMe)", "note": "The dimer is bridged by 2 SMe.", "ωB97M-V": 178.2, "PBE0-D3(BJ)": 190.0, "r²SCAN-D4": 182.6, "ωB97M(2)": 176.9, "CCSD(T)": 177.9}, {"member": "GaMe2(SMe)", "note": "The dimer is bridged by 2 SMe.", "ωB97M-V": 137.3, "PBE0-D3(BJ)": 145.2, "r²SCAN-D4": 140.9, "ωB97M(2)": 140.9, "CCSD(T)": 141.8}, {"member": "InMe2(SMe)", "note": "The dimer is bridged by 2 SMe.", "ωB97M-V": 158.1, "PBE0-D3(BJ)": 159.8, "r²SCAN-D4": 158.6, "ωB97M(2)": 161.7, "CCSD(T)": 160.6}], "agreement": {"margin": 4.0, "all methods": {"on_each_member's_sign": {"agree": 4, "disagree": 0}, "on_each_pair's_order": {"agree": 6, "disagree": 0}}, "PBE0-D3(BJ) against ωB97M-V": {"on_each_member's_sign": {"agree": 4, "disagree": 0}, "on_each_pair's_order": {"agree": 6, "disagree": 0}, "mean_difference": 9.13, "mean_absolute_difference_as_percent_of_the_mean_size": 7.2, "mean_absolute_difference_in_changes_between_members_as_percent_of_their_mean_size": 9.8}, "r²SCAN-D4 against ωB97M-V": {"on_each_member's_sign": {"agree": 4, "disagree": 0}, "on_each_pair's_order": {"agree": 6, "disagree": 0}, "mean_difference": 2.1, "mean_absolute_difference_as_percent_of_the_mean_size": 1.7, "mean_absolute_difference_in_changes_between_members_as_percent_of_their_mean_size": 3.7}, "ωB97M(2) against ωB97M-V": {"on_each_member's_sign": {"agree": 4, "disagree": 0}, "on_each_pair's_order": {"agree": 6, "disagree": 0}, "mean_difference": 1.93, "mean_absolute_difference_as_percent_of_the_mean_size": 2.0, "mean_absolute_difference_in_changes_between_members_as_percent_of_their_mean_size": 3.7}, "CCSD(T) against ωB97M-V": {"on_each_member's_sign": {"agree": 4, "disagree": 0}, "on_each_pair's_order": {"agree": 6, "disagree": 0}, "mean_difference": 2.88, "mean_absolute_difference_as_percent_of_the_mean_size": 2.4, "mean_absolute_difference_in_changes_between_members_as_percent_of_their_mean_size": 3.8}}}]}